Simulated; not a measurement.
{"step": "Zr(C2H4)CpCl2* → ZrCpCl2* + C2H4*", "abbreviations": {"Cp": "cyclopentadienyl, C5H5"}, "face": "D0₂₃-ZrAl₃(110)", "about": "Part of a network of reactions for the thermal atomic layer deposition of ZrAl3 on itself. The slab was cut from the crystal at rev-vdW-DF2's lattice (a = 4.007, c = 17.296 Å), and is 8.6 Å thick, with its lowest 57% of atoms held and Al outermost. In rev-vdW-DF2 it had the lowest surface energy of 26 endings of 5 low-index faces that aren't polar, each in its smallest cell, at chemical potentials midway between those of the film's equilibria with its two neighbouring solids. In rev-vdW-DF2's tests of this slab with Cl, CO and an adatom, a finer k-mesh than the energies' moved an energy of adsorption by up to 0.03 eV (1.9%), a wider cell (where the site was the same) by 0.01 eV (0.7%), and more held layers by 0.05 eV (3.6%), where the percentages are of those energies' mean size. The film is taken to be this form of the crystal, though it may grow in another, or be amorphous.", "method": "Plane-wave PAW DFT in our DFT code. rev-vdW-DF2 made the structures and vibrations, from starts that learned potentials proposed, and r²SCAN+rVV10, optB88-vdW and RPBE are single points on those structures. optB88-vdW is close kin to rev-vdW-DF2, so their agreement shows little, and RPBE has no dispersion, so it binds large fragments too weakly. A star marks what is adsorbed. Each fragment is alone in its cell on a clean face, where a film that grows is crowded and rough. Energies are electronic, with no zero-point energy unless they say so. The slab is Al110Zr30, with its lowest 80 atoms held, in a cell of 2.45 nm² by 27.5 Å, with a dipole correction. Its k-mesh is 2×2 shifted for structures and 2×2 shifted for energies, which are extrapolated from a Gaussian smearing of 0.2 eV. Each energy had a search for lower electronic states. rev-vdW-DF2's also tested for a magnet, and the other methods have spin only where it found one. Wavenumbers are with the slab held still, so by the reduced mass the stretch of a bond to one of its atoms is too low, by up to about half where that atom is much the lighter. Reactants and products are each at their lowest found, and apart, from runs that aren't among those timed here. Atoms count as bonded within 1.22 times the sum of their covalent radii plus 0.1 Å, and hollows of different stacking aren't told apart.", "search": "The learned potential PET-MAD began 32 scans, and refined the lowest, which it also tried at 24 other places. Another learned potential climbed from 32 copies of the lowest tops. DFT tried 3 of the lowest paths, and a lower one may exist. Moves between sites and conformers are taken to be faster than the step. One calculator jumped between all these structures, which is the likely cause of any warning on its trajectory's energy.", "known_errors": ["Against 15 barriers of small molecules on Ru, Rh, Ir and NiAl, derived from measurements (three are those of functionals that match molecular beams, one of them RPBE), the mean absolute error was 0.41 eV (46% of the mean size) in rev-vdW-DF2, 0.50 (55%) in r²SCAN+rVV10, 0.35 (39%) in optB88-vdW and 0.16 (18%) in RPBE. On average rev-vdW-DF2 put the 7 from the gas 0.56 eV (77%) too low, the 5 splittings on the surface 0.29 eV (31%) too low and the 3 recombinations 0.28 eV (22%) too high. In rev-vdW-DF2, 29 differences between them of over 0.2 eV (0.87 on average) were 58% off, and 86% had the right sign. So rev-vdW-DF2 missed our pass mark (0.2 eV and 25%, with differences under 50% off and 85% right in sign). RPBE met it. Trends between faces are barely tested. No measured case had a halogen, a precursor or a large ligand, or was on Mo or a silicide.", "In all 26 whole reactions that were checked against tabulated enthalpies (of metal halides, carbonyls and RuO₄), all four methods put the way from the gaseous precursor to the film too far uphill, by a mean 1.6 to 1.9 eV a molecule (47% to 57% of the mean size). Their spread doesn't show this error, and how it's shared among the steps is unknown.", "A random 162 steps were searched again on PET-MAD alone, about three times as hard and from another seed. In rev-vdW-DF2 its top was over 0.1 eV lower (about 14% of a typical barrier) in 24, and that much higher in 11. Only 10 of the lower ones were converged saddles that lead to the products, and those were at most 0.5 eV lower.", "As a test of the program alone, VASP made r²SCAN+rVV10 single points on the same structures for 1099 steps of smaller fragments without spin. Its barriers differed from our DFT code's by a mean 0.004 eV (0.6% of their mean size), and by at most 0.03."], "outcome": "The top is a saddle that was converged on DFT's forces, with a negative curvature along its mode. DFT relaxations from its two sides gave the structures before and after it. Those could stop at 0.05 eV/Å, so either may be a shelf and no true minimum.", "top_above_the_reactants_eV": {"rev-vdW-DF2": 0.06, "r²SCAN+rVV10": 0.09, "optB88-vdW": 0.04, "RPBE": 0.01, "range": "0.08 eV, of values near zero (0.05 eV without RPBE)"}, "reaction_energy_eV": {"rev-vdW-DF2": -0.4, "r²SCAN+rVV10": -0.33, "optB88-vdW": -0.41, "RPBE": -0.68, "range": "0.35 eV, 77% of their mean size (0.08 eV without RPBE)", "signs": "agree"}, "rates": {"about": "By transition-state theory, at kT/h over the highest in free energy of the top and the two sides, with no tunnelling, diffusion or count of equivalent paths. Where two fragments meet, a constant is per site, and is to be multiplied by both coverages. The adsorbate's atoms vibrate harmonically on a rigid slab, with imaginary modes and those under 50 cm⁻¹ raised to that, which understates the entropy of what is loosely bound.", "°C": [200, 300, 400], "forward": {"rev-vdW-DF2_zero_point_change_to_the_top_eV": 0.0, "rev-vdW-DF2_prefactor_over_the_top_at_300_°C_per_s": "3.2e+12", "log10_rate_constant_per_s": {"rev-vdW-DF2": [11.9, 12.0, 12.1], "r²SCAN+rVV10": [11.5, 11.7, 11.8], "optB88-vdW": [12.0, 12.1, 12.2], "RPBE": [12.4, 12.5, 12.5], "range": [0.9, 0.8, 0.7], "range_without_RPBE": [0.5, 0.4, 0.4]}}, "backward": {"rev-vdW-DF2_zero_point_change_to_the_top_eV": 0.0, "rev-vdW-DF2_prefactor_over_the_top_at_300_°C_per_s": "9.6e+11", "log10_rate_constant_per_s": {"rev-vdW-DF2": [7.1, 8.0, 8.6], "r²SCAN+rVV10": [7.5, 8.3, 8.8], "optB88-vdW": [7.2, 8.0, 8.6], "RPBE": [4.7, 6.0, 6.9], "range": [2.8, 2.3, 1.9], "range_without_RPBE": [0.4, 0.3, 0.2]}}}, "in_rev-vdW-DF2": {"apart": {"Zr(C2H4)CpCl2*": "Zr to 4 Al and 1 Zr; C to 1 Al (×2); Cl to 1 Al (×2)", "ZrCpCl2*": "Zr to 5 Al; Cl to 1 Al (×2)", "C2H4*": "C to 1 Al (×2)"}, "along_the_path": {"before": {"eV_against_the_top_on_the_structures_mesh": -0.05, "parting_Zr1–C5_Å": 2.7, "bonded": "Zr to 4 Al and 1 Zr; C to 1 Al (×2); Cl to 1 Al (×2)"}, "top": {"eV_against_the_top_on_the_structures_mesh": 0.0, "parting_Zr1–C5_Å": 3.28, "bonded": "Zr to 4 Al and 1 Zr; C to 1 Al (×2); Cl to 1 Al (×2)"}, "after": {"eV_against_the_top_on_the_structures_mesh": -0.06, "parting_Zr1–C5_Å": 3.91, "bonded": "Zr to 4 Al and 1 Zr; C to 1 Al (×2); Cl to 1 Al (×2)"}}, "at_the_top": {"bonds_to_the_slab_Å": {"Zr1–Al(s)": [3.08, 3.08, 3.28, 3.33], "Zr1–Zr(s)": [3.24], "C2–Al(s)": [2.02], "C5–Al(s)": [2.05], "Cl18–Al(s)": [2.38], "Cl19–Al(s)": [2.41]}, "own_bonds_Å": {"C2–C5": 1.53, "Zr1–C8": 2.51, "Zr1–C10": 2.53, "C8–C10": 1.42, "Zr1–C12": 2.57, "C10–C12": 1.42, "Zr1–C14": 2.6, "C12–C14": 1.42, "Zr1–C16": 2.56, "C8–C16": 1.43, "C14–C16": 1.42, "Zr1–Cl18": 2.58, "Zr1–Cl19": 2.58}, "bader_charge_e": -1.74, "bader_charges_e": {"Zr1": 1.61, "C2": -0.63, "C5": -0.65, "C8": -0.18, "C10": -0.14, "C12": -0.14, "C14": -0.1, "C16": -0.21, "Cl18": -0.78, "Cl19": -0.77}, "work_function_eV": {"clean": 4.21, "with_it": 4.02}, "d_band_centre_of_the_bonded_atoms_when_clean_eV": 1.24, "largest_move_of_a_slab_atom_Å": 0.25, "wavenumbers_cm-1": "60i 45 62 76 85 91 112 139 149 162 185 200 230 238 247 267 290 302 408 475 500 575 585 591 786 798 808 829 833 888 907 940 957 989 1000 1013 1053 1056 1097 1120 1184 1246 1354 1360 1381 1389 1423 1424 2892 2903 2970 2980 3092 3112 3134 3163 3167", "structure_Å": "Zr1 0.00 0.00 1.75; C2 -4.12 -0.50 2.01; H3 -3.88 0.43 2.56; H4 -4.99 -0.95 2.54; C5 -2.93 -1.46 1.98; H6 -3.27 -2.51 1.91; H7 -2.31 -1.46 2.89; C8 -1.55 1.74 2.68; H9 -2.44 1.98 2.12; C10 -1.43 0.77 3.70; H11 -2.22 0.12 4.05; C12 -0.10 0.79 4.19; H13 0.32 0.14 4.96; C14 0.60 1.82 3.51; H15 1.64 2.10 3.66; C16 -0.28 2.41 2.57; H17 -0.08 3.31 2.00; Cl18 2.56 0.05 2.07; Cl19 0.31 -2.46 2.49; Zr(s) 0.08 -0.40 -1.46; Al(s) -2.10 -1.53 0.11; Al(s) 0.26 -2.89 0.12; Al(s) 0.03 2.27 -0.33; Al(s) 2.52 0.73 -0.22; Al(s) -4.77 0.07 0.19"}}, "notes": ["Whatever has over nine atoms other than H is in a wider cell than the rest. Each energy is taken against its own cell's clean slab."], "run_times": ["a search for a fragment's poses with the learned potential PET-MAD (159 atoms): 2,324 s on 16 vCPUs (Intel Xeon).", "a search for a step's saddles with the learned potential PET-MAD (159 atoms): 1,375 s on 16 vCPUs (Intel Xeon).", "rev-vdW-DF2 search for a saddle and its ends in our DFT code, with the learned potential PET-MAD choosing the steps, 2 runs (159 atoms): 688 to 1,176 s each on 16 vCPUs (AMD EPYC).", "rev-vdW-DF2 relaxation of a slab in our DFT code (140 atoms): 65 s on 16 vCPUs (AMD EPYC).", "rev-vdW-DF2 single point on a slab in our DFT code, with a search for lower electronic states, 3 runs (140 to 159 atoms): 54 to 588 s each on 16 vCPUs (AMD EPYC, Intel Xeon).", "r²SCAN+rVV10 single point on a slab in our DFT code, with a search for lower electronic states, 2 runs (140 to 159 atoms): 318 to 434 s each on 16 vCPUs (Intel Xeon).", "optB88-vdW single point on a slab in our DFT code, with a search for lower electronic states, 2 runs (140 to 159 atoms): 87 to 219 s each on 16 vCPUs (Intel Xeon).", "RPBE single point on a slab in our DFT code, with a search for lower electronic states, 2 runs (140 to 159 atoms): 33 to 49 s each on 16 vCPUs (AMD EPYC).", "searches for saddles and their ends with a learned potential, and not DFT (159 atoms): 24 s on one shared H100.", "rev-vdW-DF2 force constants of an adsorbate by finite differences in our DFT code, 4 runs (159 atoms): 1,118 to 1,841 s each on 16 vCPUs (AMD EPYC, Intel Xeon)."]}